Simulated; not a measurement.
{"formula": "InP", "space_group": "F-43m", "property": "relaxed structure and ground state", "method": {"name": "PBE", "program": "VASP 6.6.1", "in_general": "The crystal is relaxed with density functional theory in VASP, a plane-wave PAW code, using PBE, a GGA functional, with spin. DFT starts from a learned potential's guess (PET-MAD or PET-OMat) where that lies near the starting structure, and from the starting structure too where the guess goes far. A few collinear magnetic orders are tried wherever a moment survives, and the relaxation keeps the starting symmetry unless such an order lowers it. All this is at 0 K, for perfectly ordered crystals, without zero-point energy, spin–orbit coupling, a Hubbard U or long-range dispersion forces. VASP gives the energies, forces and stresses, and our own optimiser moves the atoms and the cell, with the stress corrected for the finite cutoff."}, "structure": {"cell": {"a": 5.957}, "sites": [["In", "4a", 0, 0, 0], ["P", "4c", 0.25, 0.25, 0.25]], "relaxed_in": "PBE", "starting_structure": "a measured one from the Crystallography Open Database", "before_relaxation": {"space_group": "F-43m", "cell": {"a": 5.869}, "sites": [["In", "4a", 0, 0, 0], ["P", "4c", 0.25, 0.25, 0.25]]}}, "values": {"volume_Å3_per_atom": 26.42, "density_g_per_cm3": 4.58, "formation_energy_eV_per_atom": -0.24, "band_gap_eV": 0.45, "least_direct_gap_eV": 0.45, "magnetic_order": "none"}, "measured": ["Measured at an unlisted temperature: a = 5.869 Å (Wyckoff, Crystal Structures, volume 1, 1963; COD 9008852). The relaxed volume is 4.6% larger."], "notes_on_the_results": {"notes": ["Relaxed InP: space group F-43m, 2 atoms in the primitive cell, 26.42 Å³ per atom, 4.58 g/cm³", "Neighbours: In has 4 P at 2.58 Å [InP₄ tetrahedron]. P has 4 In at 2.58 Å.", "Formation energy: −0.240 eV per atom, from tetragonal In (space group I4/mmm) and black P (space group Cmce; measured enthalpies start from red P or else from white P, which lies higher).", "Magnetism: no moments survive from a start with parallel spins.", "Band gap (PBE): 0.45 eV, direct, at Γ."]}, "run_times": {"this_calculation": ["VASP, PBE single point, 2 runs (2 atoms): 8 s (7×7×7 k-mesh) and 11 s (5×5×5 k-mesh, spin-polarised, light settings) on 16 vCPUs (AMD EPYC).", "The learned potential PET-OMat, finite-difference Hessian to precondition DFT's relaxation (2 atoms): 9 s on 4 vCPUs (AMD EPYC).", "VASP, PBE relaxation (2 atoms, 6×6×6 k-mesh, 2 steps): 14 s on 16 vCPUs (AMD EPYC).", "VASP, PBE single point with band energies (2 atoms, 7×7×7 k-mesh, bands at 98 k-points): 18 s on 16 vCPUs (AMD EPYC).", "Together these used 14 vCPU-minutes."]}}